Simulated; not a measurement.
{"formula": "Sc3AuO", "space_group": "P4/mbm", "property": "relaxed structure and formation energy", "method": {"name": "r²SCAN", "program": "our DFT code", "known_error": "On compounds other than oxides and halides in our tests, it missed measured formation enthalpies by 0.06 eV per atom and volumes by 1.6% on average. Its competing phases and elements may have used any of our builds. Put on one zero, their energies agreed within 0.13 meV per atom in nine of ten, but about one magnetic run in fifty ended in another state."}, "notes": ["A learned potential took the relaxation's first steps, and DFT finished it. No distortion of lower symmetry was looked for, except any that an order of spins or orbitals brings, so the crystal may be unstable against one.", "The values with spin–orbit coupling rest on a further run, with no atom moved. All the others leave it out. In our tests on six compounds, our DFT code and VASP differed by 0.01 eV per atom on average in the coupling's effect on the formation energy.", "The hull is built from a list of measured and predicted phases of these elements, in the same method. Most of those were relaxed by a learned potential and then loosely by DFT, which in a few left the potential's cell as it was.", "In our tests the cohesive energies of 22 transition metals missed by 0.4 eV per atom on average, and a compound carries its elements' errors in proportion.", "The states at the Fermi level are averaged over about 0.1 eV.", "A label such as Sc1 counts that element's sites, in the structure's order.", "The formation energy is relative to hcp Sc (ferromagnetic in r²SCAN, unlike the real metal; the moments lower that metal by about 40 meV per Sc atom), fcc Au and O₂ molecules."], "structure": {"cell": {"a": 6.131, "c": 4.401}, "sites": [["Sc", "2a", 0, 0, 0], ["Sc", "4h", 0.2139, 0.7139, 0.5], ["Au", "2d", 0, 0.5, 0], ["O", "2b", 0, 0, 0.5]], "relaxed_in": "r²SCAN", "before_relaxation": {"source": "a calculated one from the Alexandria database", "space_group": "P4/mbm", "cell": {"a": 6.158, "c": 4.452}, "sites": [["Sc", "2a", 0, 0, 0], ["Sc", "4h", 0.2127, 0.7127, 0.5], ["Au", "2d", 0, 0.5, 0], ["O", "2b", 0, 0, 0.5]]}}, "values": {"formation_energy_eV_per_atom": -1.751, "energy_above_hull_meV_per_atom": 36, "cohesive_energy_eV_per_atom": 5.42, "band_gap_eV": 0.0, "states_at_fermi_level_per_eV_per_atom": 0.45, "unenhanced_sommerfeld_coefficient_mJ_per_K2_per_mol_of_atoms": 1.07, "density_g_per_cm3": 6.98, "volume_Å3_per_atom": 16.54, "magnetic_order": "none", "formation_energy_with_spin_orbit_eV_per_atom": -1.775, "band_gap_with_spin_orbit_eV": 0.0, "states_at_fermi_level_with_spin_orbit_per_eV_per_atom": 0.46, "dimensions_of_bonding": 3, "is_polar": false, "nearest_neighbours_Å": {"Sc–O": 2.19, "Sc–Au": 2.88}, "neighbours": {"Sc1": "2 O at 2.20 Å (180° apart), 4 Au at 3.07 Å and 8 Sc at 3.10 Å", "Sc2": "2 O at 2.19 Å (164° apart), 4 Au (2 at 2.88 and 2 at 3.32 Å) and 8 Sc at 3.10 Å", "Au": "12 Sc (4 at 2.88, 4 at 3.07 and 4 at 3.32 Å)", "O": "6 Sc (4 at 2.19 and 2 at 2.20 Å) [OSc₆ octahedron]"}, "lowest_mixture_of_other_formulas": [{"formula": "Sc2Au", "space_group": "Pnma", "share_of_atoms": 0.6, "formation_energy_eV_per_atom": -0.715, "structure_is_from": "the Materials Project"}, {"formula": "Sc2O3", "space_group": "Ia-3", "share_of_atoms": 0.333, "formation_energy_eV_per_atom": -3.857, "structure_is_from": "the Materials Project"}, {"formula": "Sc", "share_of_atoms": 0.067}], "energy_above_that_mixture_meV_per_atom": -36}, "notes_on_the_results": {"notes": ["The crystal lies 36 meV per atom above another structure of this formula, one from OQMD in space group I4/mcm. That structure has a formation energy of −1.787 eV per atom and 16.6 Å³ per atom, and is listed with 10 atoms in its primitive cell. On its own mesh of k-points, that structure's gap is zero in r²SCAN.", "No lower state came from starting with parallel spins."]}, "run_times": {"relaxation_and_ground_state": ["The learned potential PET-MAD, first guess at the structure, which DFT may not use (10 atoms): 16 s on 4 vCPUs (AMD EPYC).", "Our DFT code, r²SCAN single point, 5 runs (10 atoms): from 15 s (180 k-points, light settings) to 37 s (54 k-points, spin-polarised) on 4 vCPUs (Intel Xeon), summing to 2.2 min.", "Our DFT code, r²SCAN relaxation (10 atoms, 216 k-points, 5 steps): 26 s on 4 vCPUs (Intel Xeon).", "Our DFT code, r²SCAN single point with band energies (10 atoms, 300 k-points, bands at 153 k-points): 15 s on 16 vCPUs (Intel Xeon).", "Our DFT code, r²SCAN single point with density of states (10 atoms, 175 k-points, 1,400-point k-mesh for the density of states): 10 s on 16 vCPUs (Intel Xeon).", "Our DFT code, r²SCAN+SOC single point with density of states (10 atoms, 175 k-points, 1,400-point k-mesh for the density of states): 25 s on 16 vCPUs (Intel Xeon).", "Together these used 25 vCPU-minutes."]}}